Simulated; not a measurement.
{"formula": "AcB2O4I", "space_group": "P-1", "property": "electric field gradients and quadrupole couplings", "method": {"name": "r²SCAN", "program": "dft", "known_error": "In our tests on 74 crystals, 83 quadrupole couplings of various elements lay typically 10% from the measured ones, and within 25% four times in five, though small ones can be far off."}, "notes": ["The gradients are for atoms at rest. Vzz is the tensor's principal value of largest size. A coupling is the size of eQVzz/h, for the isotope's tabulated quadrupole moment Q (Stone, IAEA, INDC(NDS)-0833, 2021). A site's number counts its element's sites in the structure's order.", "Spin–orbit coupling is left out, which can move the gradients at and beside I. In our tests it moved some heavy elements' by next to nothing, and Bi's in Bi₂Se₃ by over half.", "We haven't compared a gradient at Ac with measurement, so the known error doesn't cover it.", "The remaining notes are on the crystal's structure and ground state.", "The gap in r²SCAN is typically 20 to 30% too narrow, by our tests."], "caution": "Some of these results are doubtful; see the notes after them.", "structure": {"cell": {"a": 4.321, "b": 6.853, "c": 9.255, "alpha": 82.8, "beta": 89.66, "gamma": 72.19}, "sites": [["Ac", "2i", 0.216, 0.0395, 0.2017], ["B", "2i", 0.1619, 0.3485, 0.8689], ["B", "2i", 0.4389, 0.4464, 0.1691], ["O", "2i", 0.1041, 0.4749, 0.157], ["O", "2i", 0.1607, 0.1566, 0.9218], ["O", "2i", 0.3702, 0.7484, 0.8127], ["O", "2i", 0.4687, 0.3752, 0.847], ["I", "2i", 0.144, 0.222, 0.5495]], "relaxed_in": "r²SCAN", "starting_structure": "a guess, made by putting other elements into a known structure and scaling its cell"}, "values": {"sites": {"Ac": {"Vzz_1e21_V_per_m2": -21.9, "asymmetry": 0.57}, "B1": {"Vzz_1e21_V_per_m2": 2.65, "asymmetry": 0.41, "isotope": "11B", "quadrupole_coupling_size_MHz": 2.6, "highest_NQR_line_MHz": 1.34}, "B2": {"Vzz_1e21_V_per_m2": 2.5, "asymmetry": 0.51, "isotope": "11B", "quadrupole_coupling_size_MHz": 2.46, "highest_NQR_line_MHz": 1.28}, "O1": {"Vzz_1e21_V_per_m2": 8.91, "asymmetry": 0.32, "isotope": "17O", "quadrupole_coupling_size_MHz": 5.51, "highest_NQR_line_MHz": 1.62}, "O2": {"Vzz_1e21_V_per_m2": -6.02, "asymmetry": 0.62, "isotope": "17O", "quadrupole_coupling_size_MHz": 3.73, "highest_NQR_line_MHz": 1.05}, "O3": {"Vzz_1e21_V_per_m2": -5.3, "asymmetry": 0.77, "isotope": "17O", "quadrupole_coupling_size_MHz": 3.28, "highest_NQR_line_MHz": 0.901}, "O4": {"Vzz_1e21_V_per_m2": 8.81, "asymmetry": 0.57, "isotope": "17O", "quadrupole_coupling_size_MHz": 5.45, "highest_NQR_line_MHz": 1.55}, "I": {"Vzz_1e21_V_per_m2": 15.3, "asymmetry": 0.9, "Vzz_axis": "towards a neighbouring O", "isotope": "127I", "quadrupole_coupling_size_MHz": 254, "highest_NQR_line_MHz": 68.4}}}, "ground_state": {"method": "r²SCAN", "program": "dft", "energy_above_hull_meV_per_atom": 0, "magnetic_order": "none"}, "notes_on_the_results": {"notes": ["By Löwdin's projections, I's p orbital along the axis of Vzz holds 1.70 electrons, and the two across it 1.79 each on average. These counts move charge from anions to cations, so they compare only between sites with like neighbours, and to about 0.03 electron. In our tests an imbalance of under 0.2 electron followed the gradient poorly.", "Where the asymmetry is near 1, Vzz's sign and axis say little."]}, "run_times": {"this_property": ["r²SCAN single point with electric field gradients (16 atoms, 162 k-points): 24 s on 16 vCPUs (Intel Xeon).", "r²SCAN single point (16 atoms, 162 k-points): 30 s on 16 vCPUs (Intel Xeon).", "Together these used 14 vCPU-minutes."]}}